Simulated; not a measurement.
{"film": "amorphous In–Ga–Zn oxide (In:Ga:Zn = 10:1:1)", "defect": "two H in an oxygen vacancy", "method": "Plane-wave PAW DFT in VASP 6.6.1, with the potentials In_d, Ga_d_GW, Zn, O and H, at 450 eV, in a periodic amorphous cell of about 72 metal atoms, made self-consistent at the one k-point (¼, ¼, ¼). Each run begins with a rough one in PBEsol, which in a charged cell gives a BRMIX warning, as it starts from neutral atoms. Every run is a single point at a structure that r²SCAN relaxed in our DFT code, in a cell that a learned potential had quenched. A defect's structure is a minimum from a search about one site. It needn't be the lowest there, nor its charge the stable one. The cell has one defect for about 100 O, and a uniform background cancels any charge. Its O are matched to the perfect film's by the least movement, which also names any vacant site, and a distance from the defect is from the nearest of that site and its H. r²SCAN and LAK are meta-GGAs, and HSE06 is a screened hybrid. A quadrupole coupling, as NMR sees it, is C_Q = eQV_zz/h, where V_zz is the largest principal value in size of the electric field gradient at the nucleus, with the atoms at rest and no spin. η is that tensor's asymmetry, from 0 to 1, and near 1 the sign of C_Q means little. Q is 2.85783 for ²H, −25.58 for ¹⁷O, 772 for ¹¹⁵In, 107 for ⁷¹Ga and 122 for ⁶⁷Zn, in mb (Pyykkö, Mol. Phys. 116, 1328, 2018), the last good to 8%. The cores are frozen, so their polarisation is left out. The atoms described are any H, any hydroxyl's O, the nearest metal to any H on metal and, where electrons are trapped, the nearby metal or pair of metals whose spheres gain most s electrons in r²SCAN. Beside an H, those must also match the metals that hold the electrons in our DFT code. If that leaves no O or no metal, the most changed one is added, which is that within 4 Å whose 1s level the defect moves most, up or down. In, Ga and Zn count as bonded to O within 2.65, 2.35 and 2.5 Å, and to H within 2.45, 2.2 and 2.25, and H to O within 1.3.", "film's_making": "The film is modelled by 7 cubic, periodic and stoichiometric cells of 177 atoms, with no surface and no hydrogen of their own. A learned potential cooled each from a melt, at 30 K/ps from 1,900 to 700 K, at no pressure. Most compositions were cooled more slowly, but those like this one then tend to crystallise. 1 more of this film's cells was dropped for beginning to crystallise. r²SCAN relaxed the cells to zero pressure, though a cube keeps a shear stress of about 1 GPa, and aged them: it put a vacancy (neutral, and +2) or a proton at each O, or a hydride beside each metal atom, relaxed, undid that and relaxed again, and kept any form that was over 0.04 eV lower with no O–O or metal–metal bond. A wider search can still find lower ones. A sputtered or ALD film isn't made so, and its structure may differ.", "known_errors": "Against PySCF's r²SCAN with all electrons in 11 small molecules, the gradients at In, Ga and Zn were on average 10 to 12% too small with the usual potentials, and 2 to 4% with semicore ones, which free the next s and p shells. With either they were about 4% too small at O, and 3% too large at H. In four cells of amorphous InGaZnO₄, semicore potentials raised In's by 10%, Ga's by 9% and Zn's by 4%. No value here is corrected for that. In five defects' cells with the usual potentials, a cutoff of 600 eV or four k-points moved an element's in r²SCAN by under 1% on average. No larger cell was tried, and no second code has repeated a film.", "lab_check": "Against seven measured couplings of Zn, Ga and O in crystalline oxides and hydroxides, r²SCAN's median miss was 20%, which misses our bar of 15%, LAK's 20% and HSE06's 18%. r²SCAN's were 20 to 26% too small at three Ga, 43% at the one Zn, and up to 17% too large at three O. With semicore potentials, which we tried afterwards, its median miss was 18%. We found none at In or H, or in a film.", "series": "Quadrupole couplings: pairs of H in oxygen vacancies in amorphous In–Ga–Zn oxide (In:Ga:Zn = 10:1:1)", "cell": {"name": "cell 2, site 77", "atoms_with_no_defect": "In60 Ga6 Zn6 O105", "side_Å": 13.31, "film's_density_g/cm³": 6.57}, "charge": "+2", "hydrogen_is": "one H on metal and a hydroxyl", "metals_about_the_vacant_site_in_the_perfect_film": "In2GaZn", "atoms_within_4_Å_of_the_defect_or_described_below,_by_their_numbers_in_this_cell,_xyz_in_Å": "the vacant site: 0.24 0.05 0.40; H 176: 0.00 0.00 0.00; H 177: -3.06 0.93 -0.65; O 144: -3.41 0.70 -1.55; O 162: -2.53 1.16 0.93; In 6: 1.05 0.28 -1.55; Zn 69: 0.00 -1.29 2.13; In 12: -0.73 2.06 0.48; O 82: 0.86 1.80 1.83; Zn 67: -4.31 2.41 -1.98; Ga 64: 2.28 0.63 1.42; O 168: 2.15 -1.26 1.39; In 59: -3.41 -1.08 0.89; O 112: 2.65 1.15 -0.32; Zn 68: -5.27 -0.28 -1.77; O 106: 0.38 2.41 -1.38; O 109: -2.16 -1.73 -0.70; In 51: -2.27 -0.94 -2.65; O 97: -0.70 0.41 -2.87; O 171: -2.58 3.33 -2.43; O 74: -1.90 -0.91 2.53; O 156: 2.17 -1.51 -1.78; O 152: -5.31 -1.28 -0.12; O 73: -4.78 3.71 -0.61; O 91: -0.37 -3.06 1.30; O 159: -6.31 1.31 -1.56; Ga 65: -1.24 -3.24 -0.32; O 125: -4.58 -0.06 2.38; O 103: -4.26 -1.29 -3.15; O 80: 0.96 -0.92 3.82; In 48: -0.88 2.53 -3.12; O 81: -1.29 4.02 0.35; In 11: -2.70 1.07 3.08; In 53: 3.46 -2.11 -0.23", "nuclei": [{"nucleus": "²H of atom 176", "is": "an H on metal", "neighbours_(and_how_many_O_each_metal_has)": "In at 1.89 Å (5 O), In at 2.24 Å (4 O); nearest O at 2.71 and 2.80 Å", "C_Q_MHz": {"r²SCAN": 0.032, "LAK": 0.033, "HSE06": 0.033}, "η": {"r²SCAN": 0.49, "LAK": 0.49, "HSE06": 0.51}}, {"nucleus": "²H of atom 177", "is": "a hydroxyl's H", "neighbours_(and_how_many_O_each_metal_has)": "nearest O at 0.994 and 1.68 Å; its O has Zn at 1.98 Å (5 O), Zn at 2.11 Å (4 O), In at 2.28 Å (5 O)", "C_Q_MHz": {"r²SCAN": 0.207, "LAK": 0.205, "HSE06": 0.207}, "η": {"r²SCAN": 0.04, "LAK": 0.04, "HSE06": 0.04}}, {"nucleus": "¹⁷O of atom 144", "is": "a hydroxyl's O", "neighbours_(and_how_many_O_each_metal_has)": "Zn at 1.98 Å (5 O), Zn at 2.11 Å (4 O), In at 2.28 Å (5 O); H at 0.994 Å", "from_the_defect_Å": 0.99, "in_the_perfect_film": "Zn at 1.91 Å (5 O), Zn at 2.06 Å (4 O), In at 2.18 Å (5 O), In at 2.21 Å (6 O)", "moved_from_there_Å": 0.21, "in_the_perfect_film_in_r²SCAN": {"C_Q_MHz": 2.85, "η": 0.48}, "C_Q_MHz": {"r²SCAN": -5.02, "LAK": -5.29, "HSE06": -5.07}, "η": {"r²SCAN": 0.76, "LAK": 0.68, "HSE06": 0.79}}, {"nucleus": "¹¹⁵In of atom 6", "is": "the nearest metal to an H on metal", "neighbours": "O at 2.13, 2.19, 2.20, 2.24 and 2.26 Å; H at 1.89 Å; nearest metal Ga at 3.23 Å", "from_the_defect_Å": 1.89, "in_the_perfect_film": "O at 2.13, 2.13, 2.18, 2.22, 2.23 and 2.29 Å; nearest metal Ga at 3.10 Å", "moved_from_there_Å": 0.06, "in_the_perfect_film_in_r²SCAN": {"C_Q_MHz": 151, "η": 0.31}, "C_Q_MHz": {"r²SCAN": 130, "LAK": 130, "HSE06": 138}, "η": {"r²SCAN": 0.55, "LAK": 0.56, "HSE06": 0.55}}], "other_atoms_within_4_Å": {"columns": "the atom (and its neighbours), its distance from the defect in Å, C_Q in MHz in the perfect film in r²SCAN, the same here in r²SCAN, LAK and HSE06, and η here in r²SCAN", "rows": ["O 162 (In3) 1.68 3.75 5.12 4.75 5.38 0.39", "Zn 69 (4 O) 2.20 -5.7 32.3 33.1 32.4 0.26", "In 12 (4 O and 1 H, was 5 O) 2.23 264 270 265 283 0.26", "O 82 (In2Ga) 2.34 3.33 4.37 4.08 4.60 0.67", "Zn 67 (5 O) 2.34 20.5 10.7 10.9 10.6 0.82", "Ga 64 (4 O, was 5 O) 2.35 15.2 17.8 17.8 18.3 0.59", "O 168 (In2GaZn, was In2Ga) 2.51 4.91 -3.03 -2.91 -3.13 0.66", "In 59 (6 O) 2.56 -140 231 229 241 0.38", "O 112 (In3Ga) 2.75 -1.67 -2.68 -2.62 -2.70 0.95", "Zn 68 (4 O) 2.76 20.7 28.1 28.9 28.7 0.47", "O 106 (In4) 2.80 2.66 2.79 2.62 2.90 0.53", "O 109 (In2Ga) 2.81 5.47 5.84 5.39 6.12 0.09", "In 51 (5 O) 2.85 183 -217 -214 -228 0.64", "O 97 (In4) 2.99 1.96 1.88 1.78 1.92 0.27", "O 171 (In2Zn) 3.03 4.60 4.60 4.24 4.85 0.70", "O 74 (In3Zn) 3.17 -1.30 -1.61 -1.63 1.60 0.96", "O 156 (In4) 3.19 -2.63 -3.02 -2.85 -3.15 0.40", "O 152 (In3Zn) 3.20 -2.16 -1.66 -1.62 -1.75 0.65", "O 73 (In3Zn) 3.27 -1.67 -1.72 -1.72 -1.77 0.22", "O 91 (Ga2Zn) 3.29 4.25 4.36 4.05 4.53 0.25", "O 159 (In2Zn2) 3.40 2.98 3.26 3.02 3.45 0.69", "Ga 65 (4 O) 3.49 -14.7 -13.4 -13.5 -14.0 0.86", "O 125 (In4) 3.53 3.70 2.82 2.54 3.08 0.44", "O 103 (In3Zn) 3.55 2.50 2.72 2.58 2.82 0.65", "O 80 (In2GaZn) 3.63 2.77 2.90 2.69 3.07 0.39", "In 48 (5 O) 3.67 -161 165 162 177 0.97", "O 81 (In3) 3.70 5.70 5.91 5.48 6.19 0.20", "In 11 (6 O) 3.75 -263 239 236 252 0.76", "In 53 (5 O) 3.93 126 183 182 193 0.45"]}, "run_times": ["r²SCAN ground state, with core levels and field gradients, in VASP, 2 runs (177 to 178 atoms): 625 to 630 s each on 16 vCPUs (AMD EPYC, Intel Xeon).", "LAK ground state, with core levels and field gradients, in VASP (178 atoms): 790 s on 16 vCPUs (AMD EPYC).", "HSE06 ground state, with core levels and field gradients, in VASP (178 atoms): 3,837 s on 16 vCPUs (AMD EPYC)."]}